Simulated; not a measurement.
{"formula": "ScAuSi", "space_group": "P6_3mc", "property": "electric field gradients and quadrupole couplings", "method": {"name": "r²SCAN", "program": "dft", "known_error": "These runs use's own PAW data, which differ from the ground state's."}, "notes": ["The gradients are for atoms at rest. Vzz is the tensor's principal value of largest size. A coupling is the size of eQVzz/h, for the isotope's tabulated quadrupole moment Q (Stone, IAEA, INDC(NDS)-0833, 2021).", "Spin–orbit coupling is left out, which can move the gradients at and beside Au. In our tests it moved some heavy elements' by next to nothing, and Bi's in Bi₂Se₃ by over half."], "caution": "Some of these results are doubtful; see the notes after them.", "structure": {"cell": {"a": 4.251, "c": 6.818}, "sites": [["Sc", "2a", 0, 0, 0], ["Au", "2b", "1/3", "2/3", 0.2005], ["Si", "2b", "1/3", "2/3", 0.7956]], "relaxed_in": "r²SCAN", "starting_structure": "a calculated one from the Open Quantum Materials Database"}, "values": {"sites": {"Sc": {"Vzz_1e21_V_per_m2": 0.02}, "Au": {"Vzz_1e21_V_per_m2": 8.04, "asymmetry": 0.0, "Vzz_axis": "along c (towards a neighbouring Si)", "isotope": "197Au", "quadrupole_coupling_size_MHz": 106, "highest_NQR_line_MHz": 53.2}, "Si": {"Vzz_1e21_V_per_m2": 2.59, "asymmetry": 0.0}}}, "ground_state": {"method": "r²SCAN", "program": "dft", "energy_above_hull_meV_per_atom": 0, "magnetic_order": "none"}, "notes_on_the_results": {"notes": ["By Löwdin's projections in the DFT code, Au's d orbitals hold 9.52 electrons, and dxy + dx²−y² − (dxz + dyz)/2 − dz² is −0.07, with z along the axis of Vzz. These counts move charge from anions to cations, so they compare only between sites with like neighbours, and to about 0.03 electron. A positive imbalance makes Vzz more positive, but uneven p orbitals, which aren't counted, often outweigh it.", "The gradient at Au is less sure than the known error says. Those of linear gold(I) were 11 to 38% too small, and those of square-planar gold(III) up to 1.9 mm/s off, most of all where the measured one is near zero.", "At Sc and Si, a coarser mesh of k-points may change the gradient by up to a quarter, or by 0.04 × 10²¹ V/m² where it is small.", "At Sc the asymmetry comes out as 0.00, and 45Sc's coupling and highest NQR line as 0.101 and 0.022 MHz. Only Vzz is given as a value, and it shows only that the gradient is near zero, since in a metal so small a one may be mostly the k-mesh's noise."]}, "run_times": {"this_property": ["r²SCAN single point with electric field gradients (6 atoms, 4,332 k-points): 84 s on 4 vCPUs (Intel Xeon).", "r²SCAN single point with electric field gradients on a coarser k-mesh as a check (6 atoms, 2,250 k-points): 55 s on 4 vCPUs (Intel Xeon).", "r²SCAN single point (6 atoms, 1,152 k-points): 29 s on 4 vCPUs (Intel Xeon).", "Together these used 11 vCPU-minutes."]}}